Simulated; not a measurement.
{"film": "TiSi2", "face": "C49-TiSi₂(021)", "precursor": "TiCl4", "co_reactants": ["Si2H6"], "about": "A calculated cycle of thermal atomic layer deposition (ALD), in growth on one face of the film itself, so it says nothing of nucleation on another material. Its values are calculated, and use a measurement only where they say so. The precursor and the process may never have been tried, and volatility wasn't calculated. * marks an adsorbed species, (g) a gas and (s) a solid. Formulas show which atoms are joined, and no multiple bonds.", "caveat": "In rev-vdW-DF2's tests of this slab with Cl, CO and an adatom, a finer k-mesh than the energies' moved an energy of adsorption by up to 0.010 eV (0.7%), a wider cell (where the site was the same) by 0.01 eV (0.8%), and more held layers by 0.04 eV (3.3%), where the percentages are of those energies' mean size. By rev-vdW-DF2's static energies this ending would take up more Si even at the film's Si-poor limit, so a lone fragment here binds to a face that would probably be partly covered. The solid TiSi2 of a cycle's reactions is the usual form, against which this one's static energy is -0.015 eV an atom in rev-vdW-DF2. The film is taken to be this form of the crystal, though it may grow in another, or be amorphous.", "series": ["Thermal ALD on C49-TiSi₂(021) with Si2H6, in which the metal's precursor changes", "Thermal ALD on C49-TiSi₂(021) from TiCl4, in which the co-reactant changes", "Thermal ALD from TiCl4 and Si2H6, in which the film or its face changes"], "conditions": "TiCl4 at 10 Pa for 2 s, then Si2H6 at 100 Pa for 10 s, each followed by 5 s in vacuum.", "method": {"slab": "The slab was cut from the crystal at rev-vdW-DF2's lattice (a = 3.537, b = 13.585, c = 3.572 Å), and is 8.6 Å thick, with its lowest 56% of atoms held and Si outermost. In rev-vdW-DF2 it had the lowest surface energy, by only 0.1%, of 34 endings of 9 low-index faces that aren't polar, each in its smallest cell, at chemical potentials midway between those of the film's equilibria with its two neighbouring solids.", "dft": "Plane-wave PAW DFT in our DFT code. Each adsorbed fragment and each step was calculated alone on a slab about 11 to 14 Å wide. Learned potentials proposed poses and paths, and rev-vdW-DF2 gave the structures and the adsorbates' harmonic vibrations. r²SCAN+rVV10, optB88-vdW and RPBE are single points on those. optB88-vdW is close kin to rev-vdW-DF2, so their agreement shows little. RPBE has no dispersion, and can leave a molecule unbound on those structures, which acts as a false barrier to its landing, so its kinetics means little for bulky precursors.", "network": "The steps were listed by rule: the loss of each ligand, the scissions of small fragments, chosen transfers of H and of ligands, and the ways to volatile products. A step outside that list may be faster. A metal complex or silane that any of our cycles doses is taken only in the pose in which it lands, even where a step makes it on the face. Some have a form that is lower by 0.2 to about 2 eV, so such a step can be far too slow.", "rates": "Harmonic transition-state theory, on the adsorbates' own modes less a saddle's lowest, with those under 50 cm⁻¹ raised to that, and ideal gases with their full entropy. There's no tunnelling, and equivalent paths count once. Diffusion and a molecule's landing in its adsorbed state are assumed to have no barrier. An atom joins or leaves a solid, with no barrier, as a bare adatom. On a flat face a lone one usually lies well above the solid, so the last ligand may leave more easily at a real step or island. A metal atom can also do so with one of the face's O, as at a kink, and in a further run with one halogen. Either can give etching, which may or may not be real. Where DFT's layers of a compound film's own elements, or of Al or Zn, gather into islands, atoms also pass straight between those and the solids, which can speed etching as well as growth, though a step's values are a lone adatom's. Other atoms first have to leave theirs.", "simulation": "Our own mean-field rate equations, with 15 sites a nm² and nothing fitted to measurements, ran from the clean face for up to 100 cycles. Residues can go on building up for thousands, so even a growth that isn't marked as still changing may later fall, or stop. By-products never return, one with a metal, Si or B but no C or H leaves no faster than its vapour pressure in that functional allows (where it isn't also a reactant, and the calculated solids and 100 Pa of O2 can make it up; RPBE's is often many powers of ten above the others', and can give false etching), and the face keeps its structure. In a cycle, residues stay on top and block the face, and a solid that their chemical potentials favour is only noted. The precursor was also run by itself, on the steps that all its cycles on this face share, and once more with its metal's carbides, nitrides, oxides and phosphides free to grow and one atomic layer of the film within reach. Any carbon of its own can also become graphite, with no barrier, in a third such run, and in no other. In those three its own O, and its N except on a nitride, are crowded as its other fragments are. No other solid has a surface of its own, so the model can miss the growth of an oxide that ends a real window. The cycles ended sooner only where they repeated exactly, or were very slow to integrate. Any others are marked as still changing if their deposit varied by over 5% plus 0.005 atoms a nm² in the last 30, unless they swing. A swing's mean can depend on the time steps. The metal and each calculated compound of the film's two elements can grow, with no barrier to nucleation or to mixing, though a bare metal atom reaches a compound only through its pure solid, and one atomic layer of the earlier film can react in each cycle, or in the whole of a reactant's run by itself. Many windows rest on that depth. Si or B that nothing takes up stays adsorbed, so its dose limits itself by assumption. Bare foreign adatoms that are under 1e-20 a site name no solid, unless the face also holds islands of them, or bare carbon chains.", "crowding": "A fragment's binding weakens as in DFT's layers of it, or of one with the same two or more atoms other than H, and steeply beyond the densest, which a small cell can make too sharp for a large ligand. Any other, and NH3, is raised by the layer's spreading pressure times its van der Waals footprint, and if it's volatile by at most its binding. Any attraction in DFT's layers is left out, unless single atoms gather into islands. A gas with a calculated vapour pressure counts as volatile above 1e-4 Pa, a sharp switch that can itself start or stop the growth. Only this cycle's own layers lend their curves, so another cycle on this face may crowd the same fragment differently. A molecule that may lie on top of the layer takes almost no room, so one that evaporates slowly can pile up past a layer. A metal complex's saddle is raised as its reactants are, and any other by the mean of its two sides. There are no hydrogen bonds between unlike species, so NH3 and H2O are hindered too much. In 5678 of our rev-vdW-DF2 calculations of a fragment or a saddle in a layer of another, made after this rule was chosen, the mean rise was 0.52 eV, and 0.80 eV by this rule, whose mean error was 0.50 eV (77% of the rises' mean size). 40% of those layers were of O, CO, Cl or F, and 75% on pure metals. A full layer can jam, since a step's products need their whole size in it, which can give a false lack of growth. Growth can be very sensitive to those sizes: making one residue 7% smaller cut one cycle's a hundredfold, and giving fragments that differ only in H their own sizes, in place of one, moved some onsets by over 200 K, in several functionals alike. The model also assumes that H crowds only H, that bare metal atoms crowd only each other, that a co-reactant's own O, N, halogen, Si, B, Al or Zn species crowd only each other (but for O beside a halide or oxide precursor), and that all the rest crowd each other. In DFT's layers those groups do crowd each other. The assumption stands in for a real layer's defects and for reactions on top of it, so the groups' amounts can add up to more than a real face holds. One further run has a single group."}, "checks_against_measurements": ["This model missed our pass mark against published processes (70% of each outcome right, and temperatures within 50 K, better than guessing their median and 75% in order). So did an earlier version, whose cases guided its changes. It ran at its own doses, on flat faces, and is fitted to no case, but wasn't built blind to any. Growth counted, self-limited or not, at any temperature that the paper tried, unless one foreign solid stayed favoured. The figures are rev-vdW-DF2's. Its new cases are too few for a pass. Of 6 processes that grew the metal, it grew it in 3, but all of those are just old cases with one more dose. In 6 that grew an oxide or a nitride, it grew no metal, but nothing else either. For 7 precursors, its temperatures of decomposition were a mean 219 K from the published ones (42% of the absolute temperature; +162 K with its sign), or 120 K (23%; +40 K) if their carbon can become graphite, against 85 K for guessing their median. Many of the published ones are only upper bounds, and one is disputed. On the old cases, which are no test of the changes, it grew the metal in 19 of the 24 that did (RPBE in 4, and rev-vdW-DF2 in 2 if every adsorbate crowds every other), and wrongly in 3 of the 11 that didn't. It was off by 78 K (16%; +58 K) in 18 lowest reported temperatures of growth, against 47 K for guessing, and by 267 K (50%; +255 K) in 8 of decomposition, or 126 K (24%; +37 K) with graphite, against 86 K. Temperatures outside 50 to 650 °C count as those ends, and without graphite 9 of the 15 precursors didn't decompose below 650 °C. Most of the processes that grew the metal burn the ligands of Ru, Rh or Ir, and none confirms the model's growth from a chloride, or of a silicide or an aluminide.", "The model also missed our pass mark on published processes for Co, Cu, Ni, Pt, W and four nitrides, with no silicide or aluminide among them. They were listed beforehand, but the model was then changed after runs on closely related cycles, and a few weren't calculated. In rev-vdW-DF2 it grew the metal in 13 of 15 that did (7 if every adsorbate crowds every other, and 4 in RPBE), though two of those were only a Cu precursor's own decomposition. The count stayed at 13 until more of nitrogen's steps were added, which made it 14, but that came after these results had been seen, so the gain is no test. It grew the metal in just 2 of 12 more that had been set aside as poorer tests. It grew a conducting nitride in 2 of 10 that did, and only from 450 °C. Of 28 that gave an oxide, another nitride or nothing, it wrongly grew the conductor in 11 (4 with that crowding), and nothing in 14. With O₂ or O₃ as the only co-reactant, all 12 processes of Co, Cu, Ni and W really gave oxides, but it gave the metal in 7. It was off by a mean 122 K (23% of the absolute temperature; +89 K with its sign) in 11 lowest reported temperatures of growth, most of all on the nitrides, against 79 K for guessing their median. In 11 temperatures of decomposition, many only bounds and none on Cu or Ni, it was off by 264 K (51%; +264 K), or 135 K (26%; +84 K) with graphite, against 66 K. Those figures count as 650 °C the 2 that didn't grow below that, and the 7 that didn't decompose (1 with graphite).", "Against the tabulated enthalpies of 26 whole reactions of 12 precursors (halides, carbonyls and RuO₄), for each molecule of precursor, the mean absolute error was 1.57 eV (47% of the mean size) in rev-vdW-DF2, 1.59 (47%) in r²SCAN+rVV10, 1.94 (57%) in optB88-vdW and 1.76 (52%) in RPBE. Every one was too far uphill in every method, so the methods' spread doesn't show this error. VASP repeated three of them in all but RPBE, and was a further 0.05 to 0.36 eV uphill (2% to 13% of the error). In rev-vdW-DF2, 93 differences between them of over 0.3 eV (5.1 on average) were 15% off, and 95% had the right sign. So rev-vdW-DF2 missed our pass mark (0.5 eV and 15%). For 3 that burn two precursors' ligands, the mean absolute error was 5.53 eV (8.9% of the mean size) in rev-vdW-DF2, 4.46 (7.1%) in r²SCAN+rVV10, 5.67 (9.1%) in optB88-vdW and 4.88 (7.8%) in RPBE. So rev-vdW-DF2 missed our pass mark (the same).", "Against 15 barriers of small molecules on Ru, Rh, Ir and NiAl, derived from measurements (three are those of functionals that match molecular beams, one of them RPBE), the mean absolute error was 0.41 eV (46% of the mean size) in rev-vdW-DF2, 0.50 (55%) in r²SCAN+rVV10, 0.35 (39%) in optB88-vdW and 0.16 (18%) in RPBE. On average rev-vdW-DF2 put the 7 from the gas 0.56 eV (77%) too low, the 5 splittings on the surface 0.29 eV (31%) too low and the 3 recombinations 0.28 eV (22%) too high. In rev-vdW-DF2, 29 differences between them of over 0.2 eV (0.87 on average) were 58% off, and 86% had the right sign. So rev-vdW-DF2 missed our pass mark (0.2 eV and 25%, with differences under 50% off and 85% right in sign). RPBE met it. Trends between faces are barely tested. No measured case had a halogen, a precursor or a large ligand, or was on Mo or a silicide.", "Against 9 binding energies of H, O and small molecules on Ru, Rh and Ir, derived from measurements, the mean absolute error was 0.33 eV (29% of the mean size) in rev-vdW-DF2, 0.49 (43%) in r²SCAN+rVV10, 0.33 (29%) in optB88-vdW and 0.29 (25%) in RPBE. In rev-vdW-DF2, all of them were too strong. RPBE's error is mostly that of NH₃ and two alkanes, which it binds too weakly or not at all. In rev-vdW-DF2, 7 differences between them of over 0.2 eV (0.61 on average) were 25% off, and 100% had the right sign. So rev-vdW-DF2 missed our pass mark (0.2 eV and 25%, with differences under 50% off and 85% right in sign). Trends between faces are barely tested. No measured case had a halogen, a precursor or a large ligand, or was on Mo or a compound."], "this_network": {"fragments": 27, "steps": {"with a saddle": 32, "with no saddle on their lowest proposed path": 1, "with an estimated top": 3, "dropped, since a fragment of theirs falls apart by itself": 1}, "layers": 7}, "how_steps_are_given": "Each functional's list is the reaction energy and the barrier (electronic, in eV), and log10 of the rate constant per second at 200, 300 and 400 °C. All are for the bare face, and count from reactants that lie apart, so crowding changes them. A rate is the constant times each reactant's coverage, and a landing's is for one site at its dose's pressure. The bonds and the prefactor are rev-vdW-DF2's, and the prefactor goes with the electronic barrier at 300 °C. The lists of fastest steps rank only scissions, chosen transfers and desorption, and not additions or most other reverse steps, which may be faster.", "cycle": {"simulation": "rev-vdW-DF2's at 350 °C", "outcome": "self-limited growth", "its last cycle's balance for each Ti atom, to two figures, without traces but with side reactions, which an endless supply of gas can make huge": "1.1 TiCl4(g) + 2 Si2H6(g) → TiSi2(s) + 0.098 TiCl3(g) + 2 SiCl2(g) + 6.1 H2(g)", "route": "One closed route along that cycle's net flows, for one unit of TiSi2. Others run beside it, so its net reaction needn't be the balance.", "net": {"reaction": "TiCl4(g) + 2 Si2H6(g) → TiSi2(s) + 2 SiCl2(g) + 6 H2(g)", "electronic energy, and free energy at 200, 300 and 400 °C with each gas at 1 bar, in eV": {"rev-vdW-DF2": [2.1, -0.89, -1.45, -2.01], "r²SCAN+rVV10": [2.93, -0.06, -0.61, -1.18], "optB88-vdW": [2.61, -0.38, -0.94, -1.5], "RPBE": [2.7, -0.29, -0.85, -1.41]}, "agreement": "The functionals agree on the sign at 300 °C, where they differ by up to 0.84 eV, or 87% of its mean size.", "by_other_methods": {"about": "Enthalpy at 298 K, partly from measurement. The gases and the solid's free atoms are in each method, in Gaussians, with rev-vdW-DF2's vibrations. The atoms condense by their elements' measured enthalpies of sublimation (CRC Handbook, 2000), and a compound forms from its elements in rev-vdW-DF2. It has no spin–orbit coupling, whose lowering of a heavy atom would put deposition further downhill. No rate or simulation uses it. Against the tabulated enthalpies of 12 reductions of gaseous halides and oxides by H₂, the mean absolute error was 0.46 eV (20% of the mean size) in ωB97M-V, 0.55 (23%) in ωB97M(2) and 0.35 (15%) in CCSD(T). So ωB97M-V missed our pass mark (0.5 eV and 15%). On the 26 reactions by which the slabs' methods were checked, the mean absolute error was 0.72 eV (21% of the mean size) in ωB97M-V, 0.85 (25%) in ωB97M(2) and 0.32 (9.4%) in CCSD(T). On the 3 that burn ligands, the mean absolute error was 1.68 eV (2.7% of the mean size) in ωB97M-V, 1.68 (2.7%) in ωB97M(2) and 0.32 (2.1%) in CCSD(T) (on the 1 that gave a value). No scored case had Rh or Ir.", "enthalpy_at_25_°C_eV": {"CCSD(T)": 1.58, "ωB97M-V": 1.0, "ωB97M(2)": 1.57}}}, "doses": [{"dose": "TiCl4", "sum": "TiCl4(g) + 4 Si* → TiSi2(s) + 2 SiCl2(g)", "steps": [{"step": "TiCl4(g) → TiCl4*", "rev-vdW-DF2": [-0.44, 0.0, 3.8, 3.7, 3.7], "r²SCAN+rVV10": [-0.45, 0.0, 3.8, 3.7, 3.7], "optB88-vdW": [-0.56, 0.0, 3.8, 3.7, 3.7], "RPBE": [0.24, 0.24, -2.0, -1.3, -0.8]}, {"step": "TiCl4* → TiCl3* + Cl*", "rev-vdW-DF2": [-1.39, 0.0, 12.5, 12.4, 12.3], "r²SCAN+rVV10": [-1.55, 0.0, 12.9, 12.7, 12.6], "optB88-vdW": [-1.29, 0.02, 11.7, 11.8, 11.8], "RPBE": [-0.34, 0.54, 6.2, 7.2, 7.9], "bonds_at_the_saddle": "Ti–Cl 2.37 Å", "log10_prefactor": 12.4}, {"step": "TiCl3* → TiCl2* + Cl*", "rev-vdW-DF2": [-0.18, 0.45, 8.2, 9.0, 9.6], "r²SCAN+rVV10": [-0.18, 0.53, 7.3, 8.3, 9.0], "optB88-vdW": [-0.02, 0.43, 8.4, 9.2, 9.7], "RPBE": [-0.4, 0.09, 12.0, 12.2, 12.3], "bonds_at_the_saddle": "Ti–Cl 3.35 Å", "log10_prefactor": 13.0}, {"step": "TiCl2* → TiCl* + Cl*", "rev-vdW-DF2": [-0.32, 0.29, 9.6, 10.2, 10.5], "r²SCAN+rVV10": [-0.4, 0.14, 11.2, 11.5, 11.7], "optB88-vdW": [-0.3, 0.27, 9.9, 10.4, 10.7], "RPBE": [-0.35, 0.02, 12.5, 12.6, 12.6], "bonds_at_the_saddle": "Ti–Cl 3.16 Å", "log10_prefactor": 12.7}, {"step": "TiCl* → Ti* + Cl*", "rev-vdW-DF2": [0.67, 1.21, -0.9, 1.4, 2.9], "r²SCAN+rVV10": [0.66, 1.35, -2.4, 0.1, 1.9], "optB88-vdW": [0.74, 1.2, -0.8, 1.4, 3.0], "RPBE": [0.89, 1.53, -4.3, -1.5, 0.5], "bonds_at_the_saddle": "Ti–Cl 2.95 Å", "log10_prefactor": 12.0}, {"step": "Cl* + Si* → SiCl*", "times": "2", "rev-vdW-DF2": [0.18, 0.89, 3.2, 4.9, 6.0], "r²SCAN+rVV10": [0.22, 1.03, 1.7, 3.6, 4.9], "optB88-vdW": [0.23, 0.97, 2.3, 4.1, 5.4], "RPBE": [-0.05, 0.72, 5.0, 6.3, 7.2], "bonds_at_the_saddle": "Si–Cl 2.57 Å", "log10_prefactor": 12.7}, {"step": "SiCl* + Cl* → SiCl2*", "times": "2", "rev-vdW-DF2": [0.72, 1.12, 0.7, 2.8, 4.3], "r²SCAN+rVV10": [0.73, 1.32, -1.5, 1.0, 2.7], "optB88-vdW": [0.6, 1.06, 1.4, 3.3, 4.7], "RPBE": [0.56, 1.22, -0.4, 1.9, 3.5], "bonds_at_the_saddle": "Si–Cl 2.38 Å", "log10_prefactor": 12.6}, {"step": "SiCl2* → SiCl2(g)", "times": "2", "rev-vdW-DF2": [2.13, 2.13, -4.8, -1.1, 1.5], "r²SCAN+rVV10": [2.53, 2.53, -9.1, -4.6, -1.5], "optB88-vdW": [2.08, 2.08, -4.3, -0.7, 1.9], "RPBE": [1.49, 1.49, 2.0, 4.5, 6.3], "log10_prefactor": 17.6}, {"step": "Ti* → Ti(s)", "reaction_energy_eV": {"rev-vdW-DF2": 0.47, "r²SCAN+rVV10": 0.6, "optB88-vdW": 0.43, "RPBE": 0.49}}, {"step": "1/2 Ti(s) + Si* → 1/2 TiSi2(s)", "times": "2", "reaction_energy_eV": {"rev-vdW-DF2": -0.81, "r²SCAN+rVV10": -0.82, "optB88-vdW": -0.71, "RPBE": -0.78}}]}, {"dose": "Si2H6", "sum": "2 Si2H6(g) → 6 H2(g) + 4 Si*", "steps": [{"step": "Si2H6(g) → Si2H6*", "times": "2", "rev-vdW-DF2": [-0.37, 0.0, 5.0, 5.0, 4.8], "r²SCAN+rVV10": [-0.34, 0.0, 5.0, 4.9, 4.6], "optB88-vdW": [-0.39, 0.0, 5.0, 5.0, 4.9], "RPBE": [0.39, 0.39, -2.4, -1.5, -0.8]}, {"step": "Si2H6* → SiH3SiH2* + H*", "times": "2", "rev-vdW-DF2": [-1.21, 0.08, 12.4, 12.4, 12.5], "r²SCAN+rVV10": [-1.38, 0.04, 12.8, 12.7, 12.7], "optB88-vdW": [-1.03, 0.14, 11.7, 11.9, 12.0], "RPBE": [-0.91, 0.13, 11.9, 12.0, 12.1], "bonds_at_the_saddle": "Si–H 1.81 Å", "log10_prefactor": 13.1}, {"step": "SiH3SiH2* → SiH2* + SiH3*", "times": "2", "rev-vdW-DF2": [-0.47, 0.45, 8.5, 9.3, 9.8], "r²SCAN+rVV10": [-0.65, 0.5, 7.9, 8.8, 9.4], "optB88-vdW": [-0.47, 0.59, 7.0, 8.1, 8.8], "RPBE": [-0.43, 0.47, 8.3, 9.1, 9.7], "bonds_at_the_saddle": "Si–Si 2.65 Å", "log10_prefactor": 13.2}, {"step": "SiH3* → SiH2* + H*", "times": "2", "rev-vdW-DF2": [-0.03, 0.55, 7.9, 8.8, 9.4], "r²SCAN+rVV10": [-0.17, 0.63, 7.0, 8.1, 8.9], "optB88-vdW": [0.05, 0.58, 7.6, 8.6, 9.2], "RPBE": [0.04, 0.59, 7.4, 8.4, 9.1], "bonds_at_the_saddle": "Si–H 2.31 Å", "log10_prefactor": 13.6}, {"step": "SiH2* → SiH* + H*", "times": "4", "rev-vdW-DF2": [-0.49, 0.2, 11.7, 12.0, 12.3], "r²SCAN+rVV10": [-0.51, 0.33, 10.4, 10.9, 11.3], "optB88-vdW": [-0.42, 0.29, 10.8, 11.3, 11.6], "RPBE": [-0.53, 0.17, 12.0, 12.3, 12.5], "bonds_at_the_saddle": "Si–H 2.15 Å", "log10_prefactor": 13.8}, {"step": "SiH* → Si* + H*", "times": "4", "rev-vdW-DF2": [0.02, 0.42, 8.8, 9.5, 10.0], "r²SCAN+rVV10": [-0.03, 0.46, 8.4, 9.2, 9.7], "optB88-vdW": [-0.03, 0.39, 9.2, 9.8, 10.2], "RPBE": [0.08, 0.49, 8.1, 8.9, 9.5], "bonds_at_the_saddle": "Si–H 2.14 Å", "log10_prefactor": 13.2}, {"step": "2 H* → H2*", "times": "6", "note": "Its top is the highest of several saddles.", "rev-vdW-DF2": [0.77, 0.95, 3.6, 5.5, 6.8], "r²SCAN+rVV10": [0.99, 1.16, 1.5, 3.7, 5.3], "optB88-vdW": [0.72, 0.92, 4.0, 5.9, 7.1], "RPBE": [0.57, 0.84, 4.9, 6.5, 7.7], "bonds_at_the_saddle": "H–H 0.77 Å", "log10_prefactor": 13.9}, {"step": "H2* → H2(g)", "times": "6", "rev-vdW-DF2": [0.05, 0.05, 11.1, 11.0, 11.0], "r²SCAN+rVV10": [0.04, 0.04, 11.2, 11.1, 11.0], "optB88-vdW": [0.06, 0.06, 11.0, 10.9, 10.9], "RPBE": [-0.01, 0.0, 11.7, 11.5, 11.4], "log10_prefactor": 11.5}]}]}, "competing_reactions": {"fastest_steps_of_each_reactant_and_ligand": {"TiCl4*": [{"step": "TiCl4* → TiCl3* + Cl*", "values": "as above"}, {"step": "TiCl4* → TiCl4(g)", "rev-vdW-DF2": [0.44, 0.44, 11.6, 12.2, 12.6], "r²SCAN+rVV10": [0.45, 0.45, 11.5, 12.1, 12.5], "optB88-vdW": [0.56, 0.56, 10.3, 11.2, 11.7], "RPBE": [-0.24, 0.0, 13.0, 13.1, 13.1], "log10_prefactor": 16.1}, {"step": "TiCl4* + Si* → TiCl3* + SiCl*", "note": "Its top is the highest of several saddles.", "rev-vdW-DF2": [-1.22, 0.27, 8.7, 9.2, 9.5], "r²SCAN+rVV10": [-1.34, 0.34, 8.0, 8.6, 9.0], "optB88-vdW": [-1.06, 0.39, 7.4, 8.1, 8.6], "RPBE": [-0.39, 0.72, 3.8, 5.2, 6.1], "bonds_at_the_saddle": "Ti–Cl 2.74 Å, Cl–Si 2.24 Å", "log10_prefactor": 11.6}], "Si2H6*": [{"step": "Si2H6* → Si2H6(g)", "rev-vdW-DF2": [0.37, 0.37, 12.3, 12.9, 13.1], "r²SCAN+rVV10": [0.34, 0.34, 12.7, 13.1, 13.1], "optB88-vdW": [0.39, 0.39, 12.2, 12.8, 13.1], "RPBE": [-0.39, 0.0, 13.0, 13.1, 13.1], "log10_prefactor": 16.2}, {"step": "Si2H6* → SiH3SiH2* + H*", "values": "as above"}, {"step": "Si2H6* → 2 SiH3*", "note": "Its top isn't a converged saddle, but is held where a learned potential's was. In DFT further bonds parted beyond its top.", "rev-vdW-DF2": [-1.65, 0.16, 10.6, 10.8, 11.1], "r²SCAN+rVV10": [-1.87, 0.18, 10.4, 10.7, 10.9], "optB88-vdW": [-1.55, 0.17, 10.5, 10.8, 11.0], "RPBE": [-1.39, 0.16, 10.6, 10.9, 11.1], "log10_prefactor": 12.3}]}, "the_precursor_alone": {"about": "One dose and purge of the precursor on the clean face at 400 °C, in rev-vdW-DF2's simulation.", "gases_given_off_less_taken_up_per_nm2": {"TiCl4(g)": -2.2, "TiCl3(g)": 2.0, "SiCl2(g)": 0.03}, "left_on_each_nm2": {"Si*": 3.8, "Cl*": 2.5, "TiCl*": 0.3}, "one_of_its_routes": "TiCl4(g) → TiCl3(g) + Cl*", "steps": [{"step": "TiCl4(g) → TiCl4*", "values": "as above"}, {"step": "TiCl4* → TiCl3* + Cl*", "values": "as above"}, {"step": "TiCl3* → TiCl3(g)", "rev-vdW-DF2": [2.46, 2.46, -7.1, -2.7, 0.3], "r²SCAN+rVV10": [2.42, 2.42, -6.6, -2.3, 0.6], "optB88-vdW": [2.48, 2.48, -7.3, -2.9, 0.2], "RPBE": [0.9, 0.9, 9.5, 11.0, 12.0], "log10_prefactor": 18.9}]}, "by_thermodynamics": {"about": "Each reactant's most favourable overall reaction by itself or with the film, whatever its rate, among the calculated solids and this network's gases, by rev-vdW-DF2's free energy at 300 °C.", "TiCl4": "none", "Si2H6": {"reaction": "Si2H6(g) → 2 Si(s) + 3 H2(g)", "electronic energy, and free energy at 200, 300 and 400 °C with each gas at 1 bar, in eV": {"rev-vdW-DF2": [-0.58, -1.56, -1.74, -1.92], "r²SCAN+rVV10": [-0.48, -1.46, -1.64, -1.82], "optB88-vdW": [-0.52, -1.49, -1.67, -1.86], "RPBE": [-0.12, -1.1, -1.28, -1.46]}, "agreement": "The functionals agree on the sign at 300 °C, where they differ by up to 0.46 eV, or 29% of its mean size."}}, "decomposition_in_the_gas": {"method": "Single points in Gaussian bases in our DFT code, on PBE0-D3(BJ) structures, for the single steps that a search with the learned potential OrbMol-v2 found likeliest. Saddles have transition-state theory's rates, and bonds that break without one a ceiling, from rejoining at every collision. The rates are for 10 Pa of the vapour in 100 Pa of N2, and are forward ones alone, so less is lost where the products rejoin. Surfaces, chains and routes of several steps aren't counted, and can be far faster. Against 5 measured rates of silanes' and aluminium alkyls' eliminations at high pressure, the rates were off by a mean factor of 18.1 in ωB97M-V, 19.8 in PBE0-D3(BJ) and 86.0 in r²SCAN-D4. As free-energy barriers, in ωB97M-V, 8 differences between them of over 0.2 eV (0.68 on average) were 29% off, and 100% had the right sign. So ωB97M-V missed our pass mark (tenfold, with differences under 50% off and 85% right in sign). No transition metal's rate was checked, nor the slowing at low pressure. These rates aren't in the simulation.", "TiCl4": {"fastest_at_400_°C": "TiCl4 → TiCl3 + Cl", "log10 of a ceiling on the calculated channels' forward rate per second at 200, 300 and 400 °C": {"ωB97M-V": [-22.1, -15.8, -11.4], "PBE0-D3(BJ)": [-23.9, -17.2, -12.6], "r²SCAN-D4": [-27.6, -20.2, -15.1], "ωB97M(2)": [-24.8, -17.9, -13.2], "CCSD(T)": [-24.4, -17.6, -13.0]}}, "Si2H6": {"fastest_at_400_°C": "Si2H6 → SiH4 + SiH2", "doubts": ["Some of these results are doubtful; see the notes after them."], "log10 of the calculated channels' forward rate per second at 200, 300 and 400 °C": {"ωB97M-V": [-7.6, -3.8, -1.2], "PBE0-D3(BJ)": [-9.8, -5.4, -2.5], "r²SCAN-D4": [-9.9, -5.5, -2.6], "ωB97M(2)": [-8.0, -4.1, -1.5], "CCSD(T)": [-8.0, -4.1, -1.5]}, "notes_on_the_results": {"doubts": ["This molecule is one of the check's. At 327 °C and high pressure, ωB97M-V's rate for single molecules is 25 times too fast."]}}}}, "simulated_growth": {"about": "Simulated every 25 °C. Growth is the metal's atoms a nm² in the last cycle, and counts from 0.15. It's unlimited, as in chemical vapour deposition, if it's over 30 or if a dose of the precursor by itself still deposits over a quarter as much after 200 to 1,900 s of it, on the shared steps, which lack any traps or routes that this cycle's add. That deposit may then still be changing, by tenfold or more. What one reactant deposits otherwise is named at about that share, and etching is a net loss of the metal. Such rates assume an endless supply of gas. Self-limited growth needn't be saturated, since the cycle may clear the residues that stop a reactant by itself. A window is where growth is self-limited, the metal's share of the deposit is within 9 at.% of the film's, the precursor doesn't go on depositing with its residues, and no foreign solid is named. One is named only if it's favoured at the end of every dose (in unlimited growth, of the precursor's), among the elements and the incomplete set of compounds, nearly all binary, that were calculated. The face also has to hold over one atom a nm² of each of its foreign elements, even if only in whole ligands, so a solid may be favoured within a window too. Of several, the one that gains most for each of its atoms is named, though another may be more stable. All four functionals put every checked deposition from a halide, a carbonyl or RuO4 too far uphill, by about half of its enthalpy's mean size, so a lack of growth, or etching, may be false even where they agree.", "rev-vdW-DF2": {"°C": [100, 150, 200, 250, 300, 350, 400], "Ti in a cycle": [0, 0, 0.011, 0.15, 0.44, 0.92, 2.2], "Si in a cycle": [0, 0, 0.022, 0.29, 0.89, 1.9, 4.5], "Ti from the precursor alone": [0, 0.0095, 0, 0, -0.011, -0.022, "etches all within reach"], "at_250_°C_where_the_cycles_give_no_growth": {"left_on_each_nm2": {"Si*": 15, "Cl*": 4.1}, "most_limiting_step": "SiCl2* → SiCl2(g), in the dose and purge of Si2H6. Its barrier on the bare face is 2.13 eV. Made ten times faster both ways, it raises the growth a few cycles later from 0.15 to 0.26, the most of 9 tried that pile up no residue. Over the last 20 of 200 more cycles the mean growth is 0.26 with that haste, and 0.15 without."}}, "r²SCAN+rVV10": {"outcomes": {"50 to 325 °C": "no growth of TiSi2", "375 to 400 °C": "no growth of TiSi2", "425 to 500 °C": "etching", "525 to 650 °C": "etching; a dose converts or removes nearly all of the main solid within reach, so the amounts may depend on that assumed depth"}, "°C": [100, 150, 200, 250, 300, 350, 400], "Ti in a cycle": [0, 0, 0, 0, 0.033, 0.15, -0.0064], "Si in a cycle": [0, 0, 0, 0, 0.066, 0.31, -0.013], "Ti from the precursor alone": [0, 0, 0.0058, -0.04, -0.024, "etches all within reach", "etches all within reach"], "at_325_°C_where_the_cycles_give_no_growth": {"left_on_each_nm2": {"Si*": 15, "Cl*": 4.1}, "most_limiting_step": "TiCl* → Ti* + Cl*, in the dose and purge of TiCl4. Its barrier on the bare face is 1.35 eV. Made ten times faster both ways, it raises the growth a few cycles later from 0.092 to 0.21, the most of 11 tried that pile up no residue. Over the last 20 of 200 more cycles the mean growth is 0.21 with that haste, and 0.092 without. It makes a bare adatom, which real growth may not need."}}, "optB88-vdW": {"°C": [100, 150, 200, 250, 300, 350, 400], "Ti in a cycle": [0, 0, 0.013, 0.2, 0.35, 1.1, 1.8], "Si in a cycle": [0, 0, 0.026, 0.4, 0.71, 2.1, 3.7], "Ti from the precursor alone": [0, 0.015, 0, 0, -0.019, "etches all within reach", "etches all within reach"], "at_225_°C_where_the_cycles_give_no_growth": {"left_on_each_nm2": {"Si*": 14, "Cl*": 4.3}, "most_limiting_step": "SiCl2* → SiCl2(g), in the dose and purge of TiCl4. Its barrier on the bare face is 2.08 eV. Made ten times faster both ways, it raises the growth a few cycles later from 0.06 to 0.13, the most of 9 tried that pile up no residue. Over the last 20 of 200 more cycles the mean growth is 0.13 with that haste, and 0.06 without."}}, "RPBE": {"outcomes": {"50 to 650 °C": "no growth of TiSi2"}, "°C": [100, 150, 200, 250, 300, 350, 400], "Ti in a cycle": [0, 0, 0, 0, 0, 0, 0], "Si in a cycle": [0, 0, 0, 0, 0.0071, 0.02, 0], "Ti from the precursor alone": [0, 0, 0, 0, 0, 0, 0], "still_changing_in_the_last_cycle": "375 to 400 and 525 °C", "at_400_°C_where_the_cycles_give_no_growth": {"left_on_each_nm2": {"Si*": 4.4}, "most_limiting_step": "Si2H6* → SiH3SiH2* + H*, in the dose and purge of Si2H6. Its barrier on the bare face is 0.13 eV. Made ten times faster both ways, it raises the growth a few cycles later from 7.9e-07 to 1.4e-05, the most of 14 tried that pile up no residue. Over the last 20 of 200 more cycles the mean growth is 1.4e-05 with that haste, and 8.1e-06 without."}}, "rev-vdW-DF2, if every adsorbate crowds every other": {"50 to 350 °C": "no growth of TiSi2", "425 to 650 °C": "no growth of TiSi2"}}, "one_simulated_cycle": {"about": "Cycle 4 of rev-vdW-DF2's simulation at 350 °C, on each nm². Only the largest amounts are given.", "doses": [{"dose": "TiCl4", "gases_given_off_less_taken_up": {"SiCl2(g)": 1.9, "TiCl4(g)": -1.0, "TiCl3(g)": 0.091}, "left_after_its_purge": {"Si*": 11, "Cl*": 3.7}, "change_in_solids": {"TiSi2(s)": 0.92}}, {"dose": "Si2H6", "gases_given_off_less_taken_up": {"H2(g)": 5.6, "Si2H6(g)": -1.9, "SiCl2(g)": 0.047}, "left_after_its_purge": {"Si*": 15, "Cl*": 3.6}, "change_in_solids": {}}]}, "simulated_window_up_to_400_°C": {"rev-vdW-DF2": "275 to 400 °C", "r²SCAN+rVV10": "350 °C", "optB88-vdW": "250 to 400 °C", "RPBE": "none", "agreement": "The functionals disagree on whether there is one.", "rev-vdW-DF2, if every adsorbate crowds every other": "375 to 400 °C", "rev-vdW-DF2, if a metal atom can join or leave the film with one halogen, as at a kink": "250 to 400 °C"}}